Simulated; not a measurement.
{"formula": "Cs2Pt3US6", "space_group": "Fmmm", "property": "effective masses", "method": {"name": "r²SCAN+rVV10 without spin–orbit coupling or phonons, as the bare bands' conductivity masses, averaged over each edge's carriers at 300 K", "program": "The DFT code and BoltzTraP2 26.3.1"}, "notes": ["A carrier's mass is the harmonic mean over directions.", "The distance to the next band is the least at one k-point, among the states within 0.1 eV of the edge.", "A density-of-states mass is that of one band with both spins which would hold as many carriers.", "The moments are held in their order, which a real crystal may have lost at 300 K. Another order, even of nearly the same energy, can halve or double a heavy mass.", "In reality an actinide's 5f bands are much changed by spin–orbit coupling and by correlation, which are left out, so the figures for any edge that is made of them are only a rough guide.", "Coordinates of k are in the reciprocal axes of the conventional cell.", "The remaining notes are on the crystal's structure and ground state.", "A partly filled 5f shell has several states in r²SCAN, and a calculation can end in one that is up to 0.1 eV per atom above the lowest, with another gap and another ranking of the magnetic orders.", "The ground state's moments on uranium are the spins alone, without the orbital moments that spin–orbit coupling brings. The real moments on uranium, and their order, may be quite different, or they may vanish.", "r²SCAN puts the filled 5f levels of uranium too high and the empty ones too low, so the real gap may be much wider than r²SCAN's.", "r²SCAN+rVV10 can choose the wrong magnetic order, or give one to a crystal that really has none."], "caution": "Some of these results are doubtful; see the notes after them.", "structure": {"cell": {"a": 9.792, "b": 14.949, "c": 17.028}, "sites": [["Cs", "8f", 0.25, 0.25, 0.25], ["Cs", "8h", 0, 0.1965, 0], ["Pt", "8g", 0.3287, 0, 0], ["Pt", "16n", 0.1641, 0, 0.1604], ["U", "8i", 0, 0, 0.3327], ["S", "16m", 0, 0.1058, 0.1996], ["S", "32p", 0.1927, 0.1073, 0.4002]], "relaxed_in": "r²SCAN+rVV10", "starting_structure": "a measured one from the Crystallography Open Database"}, "values": {"electron_mass_mₑ": 1.8, "electron_masses_by_direction_mₑ": {"along a": 1.1, "along c": 1.4, "along b": 18}, "electron_density_of_states_mass_mₑ": 2.1, "effective_density_of_conduction_states_at_300_K_per_cm3": 7.7e+19, "conduction_bottom_at": "near k = (0.34, 0, 1)", "distance_to_the_next_conduction_band_of_its_spin_eV": 0.11, "distance_to_the_conduction_bottom_of_the_other_spin_eV": 0.61, "hole_mass_mₑ": 6.9, "hole_masses_by_direction_mₑ": {"along c": 6.0, "along b": 7.1, "along a": 8.0}, "hole_density_of_states_mass_mₑ": 2.7, "effective_density_of_valence_states_at_300_K_per_cm3": 1.1e+20, "valence_top_at": "Γ", "distance_to_the_next_valence_band_of_its_spin_eV": 0.05, "distance_to_the_valence_top_of_the_other_spin_eV": 0.7}, "ground_state": {"method": "r²SCAN+rVV10", "program": "dft", "energy_above_hull_meV_per_atom": 0, "magnetic_order": "ferromagnetic", "kind_of_order_is_decided_in_this_method": false}, "notes_on_the_results": {"notes": ["HSE06 puts the valence top near k = (0.67, 0, 0), so the holes' masses may differ from these.", "The gap of these bands, 0.37 eV, is well under HSE06's, 2.13, so their edges may be other states than the real ones, or have other shapes.", "The remaining notes are on the crystal's structure and ground state.", "The magnetic order is undecided, since the lowest states are too close to rank with confidence.", "The gap depends on the order: in r²SCAN+rVV10 and on the same k-points, another state, with opposed spins and no net moment, has a gap that is 0.18 eV wider."], "on_the_method": {"known_error": "We have no test on magnets or on bands as narrow as its holes', whose masses depend strongly on the functional, and whose real carriers often hop as small polarons."}}, "run_times": {"this_property": ["r²SCAN+rVV10 single point with band energies, 5 runs (24 atoms, 72 k-points, spin-polarised): from 1.7 min (bands at 24 k-points) to 4.2 min (bands at 320 k-points) on 16 vCPUs (AMD EPYC), summing to 16 min.", "BoltzTraP2, band interpolation and Boltzmann transport (24 atoms, 8 bands, 305 irreducible k-points): 4 s on 4 vCPUs (AMD EPYC).", "Together these used 4.2 vCPU-hours."]}}